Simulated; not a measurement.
{"formula": "Cu3Au3Zn2", "space_group": "Immm", "property": "electric field gradients and quadrupole couplings", "method": {"name": "r²SCAN", "program": "dft", "known_error": "These runs use's own PAW data, which differ from the ground state's."}, "notes": ["The gradients are for atoms at rest. Vzz is the tensor's principal value of largest size. A coupling is the size of eQVzz/h, for the isotope's tabulated quadrupole moment Q (Stone, IAEA, INDC(NDS)-0833, 2021). A site's number counts its element's sites in the structure's order.", "Spin–orbit coupling is left out, which can move the gradients at and beside Au. In our tests it moved some heavy elements' by next to nothing, and Bi's in Bi₂Se₃ by over half."], "caution": "Some of these results are doubtful; see the notes after them.", "values": {"sites": {"Cu1": {"Vzz_1e21_V_per_m2": 0.71, "asymmetry": 0.97, "isotope": "63Cu", "quadrupole_coupling_size_MHz": 3.79, "highest_NQR_line_MHz": 2.17}, "Cu2": {"Vzz_1e21_V_per_m2": 1.7, "asymmetry": 0.14, "isotope": "63Cu", "quadrupole_coupling_size_MHz": 9.05, "highest_NQR_line_MHz": 4.54}, "Au1": {"Vzz_1e21_V_per_m2": 6.1, "asymmetry": 0.07, "Vzz_axis": "along a", "isotope": "197Au", "quadrupole_coupling_size_MHz": 80.7, "highest_NQR_line_MHz": 40.4}, "Au2": {"Vzz_1e21_V_per_m2": 3.92, "asymmetry": 0.55, "Vzz_axis": "along a", "isotope": "197Au", "quadrupole_coupling_size_MHz": 51.8, "highest_NQR_line_MHz": 27.2}, "Zn": {"Vzz_1e21_V_per_m2": -1.96, "asymmetry": 0.12, "isotope": "67Zn", "quadrupole_coupling_size_MHz": 5.78, "highest_NQR_line_MHz": 1.73}}}, "structure": {"cell": {"a": 3.741, "b": 3.969, "c": 15.426}, "sites": [["Cu", "2a", 0, 0, 0], ["Cu", "4j", 0.5, 0, 0.3739], ["Au", "2c", 0.5, 0.5, 0], ["Au", "4j", 0.5, 0, 0.1311], ["Zn", "4i", 0, 0, 0.2526]], "relaxed_in": "r²SCAN", "starting_structure": "a calculated one from the Alexandria database"}, "ground_state": {"method": "r²SCAN", "program": "dft", "energy_above_hull_meV_per_atom": 21, "magnetic_order": "none"}, "notes_on_the_results": {"notes": ["By Löwdin's projections in the DFT code, Au1's d orbitals hold 9.76 electrons, and dxy + dx²−y² − (dxz + dyz)/2 − dz² is −0.01, with z along the axis of Vzz; Au2's d orbitals hold 9.75 electrons, and dxy + dx²−y² − (dxz + dyz)/2 − dz² is −0.01, with z along the axis of Vzz. These counts move charge from anions to cations, so they compare only between sites with like neighbours, and to about 0.03 electron. A positive imbalance makes Vzz more positive, but uneven p orbitals, which aren't counted, often outweigh it.", "The gradient at Au1 and Au2 is less sure than the known error says. Those of linear gold(I) were 11 to 38% too small, and those of square-planar gold(III) up to 1.9 mm/s off, most of all where the measured one is near zero.", "At Cu1, Cu2 and Zn, a coarser mesh of k-points may change the gradient by up to a quarter, or by 0.04 × 10²¹ V/m² where it is small.", "Where the asymmetry is near 1, Vzz's sign and axis say little."]}, "run_times": {"this_property": ["r²SCAN single point with electric field gradients (8 atoms, 3,456 k-points): 62 s on 4 vCPUs (Intel Xeon).", "r²SCAN single point with electric field gradients on a coarser k-mesh as a check (8 atoms, 1,728 k-points): 63 s on 4 vCPUs (Intel Xeon).", "r²SCAN single point (8 atoms, 800 k-points): 49 s on 4 vCPUs (AMD EPYC).", "Together these used 12 vCPU-minutes."]}}